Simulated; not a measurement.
{"formula": "YTi0.5Al0.5O3", "space_group": "Pnma", "property": "random alloy", "of": {"alloy": "YTi1-xAlxO3", "x": 0.5}, "method": {"name": "r²SCAN+U (U = 1.4 eV on Ti) on a special quasirandom cell of 80 atoms, at 0 K and without the entropy of mixing; the gap is HSE06's without spin–orbit coupling, from that cell's highest filled level to its lowest empty one", "program": "The DFT code, and icet 4.0 for the arrangement", "known_error": "In our tests on seven magnetic oxides of Ti or V, HSE06's gap was 0.9 to 2.2 eV wider than the measured one."}, "notes": ["The gap is that of one small arrangement, whose outermost levels may lie on a few atoms, so it can differ in a larger cell.", "HSE06 can hold up the moments of an open d shell, and open a false gap in a compound that is really a metal, or make a real gap far too wide.", "r²SCAN+U can choose the wrong magnetic order for an end member, or give one to a crystal that really has none.", "The distances are means over each shared site's 6 nearest atoms.", "Our list of phases has no other structure of this formula, so none was compared."], "caution": "Some of these results are doubtful; see the notes after them.", "values": {"band_gap_eV": 2.29, "mixing_energy_meV_per_atom": 17.2, "interaction_parameter_eV_per_shared_site": 0.345, "formation_energy_eV_per_atom": -3.644, "net_spin_moment_μB_per_atom": 0.1, "mean_sizes_of_spin_moments_in_atomic_spheres_μB": {"Ti": 0.67}, "density_g_per_cm3": 5.29, "volume_Å3_per_atom": 10.94, "volume_above_vegards_law_percent": 0.5, "mean_nearest_neighbour_distances_Å": {"Ti–O": 2.03, "Al–O": 1.93}}, "structure": {"cell": {"a": 5.573, "b": 7.476, "c": 5.252}, "sites": [["Y", "4c", 0.0679, 0.25, 0.4808], [{"Ti": 0.5, "Al": 0.5}, "4a", 0, 0, 0], ["O", "4c", 0.4662, 0.25, 0.6055], ["O", "8d", 0.1959, 0.5521, 0.6957]], "relaxed_in": "r²SCAN+U", "starting_structure": "one between the relaxed YTiO3 and YAlO3, both begun in the structure of YTiO3, which is a measured one from the Crystallography Open Database"}, "ground_state": {"method": "r²SCAN+U", "program": "dft", "energy_above_hull_meV_per_atom": 17}, "notes_on_the_results": {"notes": ["The cell's spins were started in the ferromagnetic order that was found for YTiO3, with its ions' orbitals filled as in the end members. No other start was tried, so a lower state may exist, and a real alloy's spins may be disordered. The mixing energy is taken from each end member's own lowest state, which for YAlO3 has no moments.", "A U can give moments to a compound with one d electron that really has none, as it does the metal SrVO₃, and VO₂, whose ions really pair. An end member here has similarly small moments, so the alloy's values may share that doubt.", "The structure is the supercell's average, in YTiO3's symmetry, and the atoms lie up to 0.12 Å from its sites. A learned potential took the relaxation's first steps, and DFT finished it.", "The formation energy is relative to hcp Y (ferromagnetic in r²SCAN, unlike the real metal; the moments lower it by about 40 meV per atom), fcc Al, Ti's fitted energy and O₂'s fitted energy."]}, "run_times": {"this_property": ["r²SCAN+U single point, 14 runs (spin-polarised): from 8 s (20 atoms, 36 k-points) to 5.1 min (80 atoms, 48 k-points) on 16 vCPUs, summing to 9.4 min.", "r²SCAN+U single point, 18 runs: from 7 s (20 atoms, 24 k-points, spin-polarised, light settings) to 7.1 min (40 atoms, 100 k-points, spin-polarised) on 4 vCPUs, summing to 15 min.", "r²SCAN+U search for the lowest filling of the orbitals, 2 runs (20 atoms, 18 k-points, spin-polarised, light settings): 13 to 68 s each on 4 vCPUs (Intel Xeon 6975P-C).", "r²SCAN+U relaxation (20 atoms, 90 k-points, spin-polarised, 8 steps): 5 s on one H100 GPU.", "r²SCAN+U relaxation (80 atoms, 3×3×3 k-mesh, spin-polarised, 6 steps): 6.0 min on 16 vCPUs (AMD EPYC).", "r²SCAN+U single point with band energies, 2 runs (20 atoms, 200 k-points, spin-polarised): 33 s (bands at 15 k-points) and 73 s (bands at 72 k-points) on 4 vCPUs.", "r²SCAN+U single point with band energies, 3 runs (spin-polarised): from 16 s (20 atoms, 200 k-points, bands at 10 k-points) to 7.2 min (80 atoms, 48 k-points, bands at 38 k-points) on 16 vCPUs, summing to 14 min.", "The learned potential PET-MAD, first guess at the structure, which DFT may not use (20 atoms): 10 s on 4 vCPUs (Intel Xeon).", "r²SCAN single point, 3 runs (20 atoms): from 13 s (54 k-points, spin-polarised) to 24 s (200 k-points) on 4 vCPUs (AMD EPYC), summing to 58 s.", "r²SCAN relaxation (20 atoms, 54 k-points, 5 steps): 8 s on 16 vCPUs (AMD EPYC).", "r²SCAN relaxation (20 atoms, 36 k-points, 6 steps): 12 s on 4 vCPUs (AMD EPYC).", "r²SCAN single point with band energies, 2 runs (20 atoms, 200 k-points): 8 s (bands at 12 k-points) and 12 s (bands at 80 k-points) on 16 vCPUs (AMD EPYC).", "The learned potential PET-OMat, relaxations of the shaken end members, with the choice of their supercell (80 atoms): 25 s on 4 vCPUs (Intel Xeon).", "icet and the learned potential PET-OMat, search for a special quasirandom structure, and its relaxation to start DFT from (80 atoms): 37 s on 4 vCPUs (Intel Xeon).", "HSE06 single point with band energies (80 atoms, 8 k-points, bands at 2 k-points, spin-polarised): 5.8 min on 32 vCPUs (AMD EPYC).", "Together these used 12 vCPU-hours and 5 s of an H100.", "Its runs, timed or not, include those on its pure end members."]}}